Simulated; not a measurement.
{"formula": "NiFe(BO3)2", "space_group": "R-3", "property": "Bader charges", "method": {"name": "r²SCAN+U (U = 2.4 eV on Ni and 2.5 eV on Fe), with Bader's analysis of the density", "program": "our DFT code", "known_error": "In our tests on over 100 crystals, our DFT code's and VASP's mean charges of an element differed by 0.01 e in the median, and by about 0.3 e at most, in perchlorates, where our DFT code's match a calculation with all the electrons."}, "notes": ["A Bader charge is not an oxidation state: in a salt it's usually smaller, and in an alloy it also counts how the atoms share the space.", "Our own script averages the atoms' charges, and gives any maximum of the density on a bond between two like atoms of a non-metal or metalloid to those atoms.", "Electrons between the atoms, as in an electride, count as an atom's unless the density has a maximum there.", "The remaining notes are on the crystal's structure and ground state.", "r²SCAN+U can choose the wrong magnetic order, or give one to a crystal that really has none."], "caution": "The crystal's structure or ground state is in some doubt; see the notes after the results.", "values": {"mean_charges_e": {"Ni": 1.48, "Fe": 2.03, "B": 2.42, "O": -1.39}, "mean_basin_volumes_Å3": {"Ni": 8.1, "Fe": 7.3, "B": 1.4, "O": 11.6}}, "structure": {"cell": {"a": 4.598, "c": 14.407}, "sites": [["Ni", "3a", 0, 0, 0], ["Fe", "3b", 0, 0, 0.5], ["B", "6c", 0, 0, 0.2499], ["O", "18f", 0.0031, 0.3001, 0.2495]], "relaxed_in": "r²SCAN+U (U = 2.4 eV on Ni and 2.5 eV on Fe)", "starting_structure": "a calculated one from the Open Quantum Materials Database"}, "ground_state": {"method": "r²SCAN+U", "program": "our DFT code", "energy_above_hull_meV_per_atom": 51, "magnetic_order": "ferromagnetic"}, "notes_on_the_results": {"notes": ["The remaining notes are on the crystal's structure and ground state.", "The Fe ions lie on a symmetry axis and, by a rough count from the net moment, may have their d level partly filled, and no run started from a Jahn–Teller distortion that alternates from ion to ion. So r²SCAN+U could have missed a gap that needs such a distortion, or an order of the orbitals or charges.", "The crystal comes out as a metal with its U, which suits insulators: a U favours moments, and an order of charges or orbitals that would open a gap can be missed."]}, "run_times": {"this_property": ["Our DFT code, r²SCAN+U single point with Bader charges (10 atoms, 1,600 k-points, spin-polarised): 39 s on 16 vCPUs (AMD EPYC)."]}}